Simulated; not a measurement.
{"title": "On HfF₄(100), one Hf atom takes 1 PEt₃", "sort": "ligand addition", "process": "A model of a step in thermal atomic layer etching. Materials and reagents are varied systematically, so this pair needn't be a known or workable etch.", "surface": "HfF₄(100). The reacting atom is one of the top Hf atoms, chosen for its low coordination. It starts with 6 F as neighbours, of which 1 F is terminal.", "notation": "Each energy is that of its equation's right side less the left, so it's negative where energy is released. What isn't in square brackets is a gas. PEt₃ is triethylphosphine.", "series": [{"series": "On fluorides and fluorinated surfaces, a metal atom takes 1 PEt₃", "what_changes": "the surface", "here": "HfF₄(100)"}, {"series": "On HfF₄(100), one Hf atom takes 1 of a neutral base", "what_changes": "the ligand", "here": "PEt₃"}, {"series": "On HfF₄(100), one Hf atom takes one PEt₃ after another", "what_changes": "their number", "here": 1}], "method": {"slab": "The slab was cut from the crystal, at r²SCAN+rVV10's lattice, as a stoichiometric and nonpolar one whose ending the learned potential PET-MAD chose. Both its sides were relaxed in r²SCAN+rVV10 before its lowest atoms were held. For this record DFT relaxed all but the 54 held atoms of the slab's 160 (Hf₃₂F₁₂₈), in a periodic cell of 12.51 by 12.51 Å at 104° (1.52 nm²) that is 32.5 Å high.", "dft": "Plane-wave PAW DFT in our DFT code, with a cutoff of 570 eV (around which the plane waves fade out), the Γ point alone, Gaussian smearing of 0.02 eV and a dipole correction. Each gas is one molecule in a box, at the same cutoff. Structures were converged on r²SCAN+rVV10's own forces, to 0.03 eV/Å unless a doubt says otherwise, by our optimiser, in which a learned potential only chooses the next point. Each energy is then a single point with a search for lower electronic states, magnetic ones included. The values in HSE06-D3(BJ), rev-vdW-DF2, RPBE and ωB97M-V are such single points on r²SCAN+rVV10's structures, and not those methods' own minima or saddles. RPBE has no dispersion term, so can put a state that dispersion binds, as it does a large adsorbed molecule, far too high.", "search": "Each changed surface was searched with the potential PET-MAD-S 1.6, learned from r²SCAN without spin, with D3(BJ) added, in 144 to 480 relaxations from random starts, short hot dynamics, ligands placed anew and hops of anions. Only forms in which every ligand is whole and bonded to the reacting atom, and no other metal atom has moved by over 1.6 Å, were counted. Those counts include a deeper search, from new starts and with more moves of anions, for the surface without its Hf atom and 4 F. The vacancy was also searched without the limit on moves, which gained 0.1 eV at most. Molecules' shapes and spins were searched with the learned potential OrbMol-v2. DFT relaxed the lowest one or few of each, and its own lowest is given. A lower form may exist.", "crystal": "The bulk crystal is HfF₄ in the space group C2/c, relaxed in r²SCAN+rVV10, with a 3×3×4 mesh of k-points."}, "known_errors": ["This sort of step hasn't been checked against measurements on surfaces.", "A search with twice the effort and another seed led DFT to a form of one of the changed surfaces over 0.1 eV lower in 11 of 46 repeated cases (by up to 1.33 eV). Those repeats were made without any deeper search. On halides, slabs with 1.5 to 2.1 times the atoms changed 12 cases' energies by 0.076 eV on average (2.1% of their mean size), and by at most 0.22. VASP, on the same structures and where it found the same total moments, changed 26 cases' energies by 0.035 eV on average (1.3% of their mean size), and by at most 0.18. A finer k-mesh changed 24 cases' energies by 0.007 eV on average (0.2% of their mean size), and by at most 0.08.", "With two or more ligands on the atom, one search alone can miss a far lower form. ", "Molecules and crystals passed our check of the changes between like cases, against measured or tabulated enthalpies, which include the vibrations that these energies lack. r²SCAN+rVV10's mean errors, with their shares of the enthalpies' mean size, were 0.17 eV (5%) for 19 sublimations of halides, 0.10 eV (9%) for 13 gaseous dimers and adducts, 0.31 eV (33%) for 9 gas reactions that each exchange two to four F for Cl (half of it from InF₃ alone) and 0.33 eV (35%) for 4 reactions that form gaseous acetylacetonates. In the first two groups its values mostly lie above the enthalpies. On r²SCAN+rVV10's structures the four shares were 4, 8, 50 and 52% in HSE06-D3(BJ); 11, 10, 39 and 46% in rev-vdW-DF2; 43, 42, 41 and 53% in RPBE; 4, 5, 35 and 24% in ωB97M-V.", "Energies are electronic ones, extrapolated to no smearing, with no zero-point, thermal or entropy terms and no spin–orbit coupling. They hold for this slab and coverage, and the slab's size wasn't varied for this case.", "These are differences between minima. No barrier was calculated, nor any decomposition of the ligands, and each gas is the one written molecule, though some would condense or form larger ones."], "values": [{"quantity": "energy to take up the last ligand", "definition": "[the starting surface] + PEt₃ → [the surface with 1 PEt₃ on its Hf atom]", "eV": {"r²SCAN+rVV10": -2.05, "HSE06-D3(BJ)": -2.02, "rev-vdW-DF2": -1.72, "RPBE": -0.46, "ωB97M-V": -2.0}, "agreement": "The 4 methods with dispersion agree on the sign, and span 0.33 eV, or 16% of r²SCAN+rVV10's value. RPBE, without dispersion, has the same sign as r²SCAN+rVV10."}, {"quantity": "energy for the atom to leave with its ligands", "definition": "[the surface with 1 PEt₃ on its Hf atom] → [the surface without its Hf atom and 4 F] + HfF₄(PEt₃)", "eV": {"r²SCAN+rVV10": 4.63, "HSE06-D3(BJ)": 4.21, "rev-vdW-DF2": 3.5, "RPBE": 0.7, "ωB97M-V": 4.68}, "agreement": "The 4 methods with dispersion agree on the sign, and span 1.18 eV, or 25% of r²SCAN+rVV10's value. RPBE, without dispersion, has the same sign as r²SCAN+rVV10."}, {"quantity": "energy for the atom to leave as its plain halide", "definition": "[the starting surface] → [the surface without its Hf atom and 4 F] + HfF₄", "eV": {"r²SCAN+rVV10": 3.65, "HSE06-D3(BJ)": 3.23, "rev-vdW-DF2": 2.69, "RPBE": 0.81, "ωB97M-V": 3.69}, "agreement": "The 4 methods with dispersion agree on the sign, and span 1.00 eV, or 27% of r²SCAN+rVV10's value. RPBE, without dispersion, has the same sign as r²SCAN+rVV10."}, {"quantity": "energy of the whole removal from this site", "definition": "[the starting surface] + PEt₃ → [the surface without its Hf atom and 4 F] + HfF₄(PEt₃)", "eV": {"r²SCAN+rVV10": 2.58, "HSE06-D3(BJ)": 2.18, "rev-vdW-DF2": 1.78, "RPBE": 0.24, "ωB97M-V": 2.67}, "agreement": "The 4 methods with dispersion agree on the sign, and span 0.89 eV, or 34% of r²SCAN+rVV10's value. RPBE, without dispersion, has the same sign as r²SCAN+rVV10."}, {"quantity": "energy of the whole removal from the bulk crystal", "definition": "[one Hf atom's share of the bulk crystal] + PEt₃ → HfF₄(PEt₃)", "eV": {"r²SCAN+rVV10": 1.66, "HSE06-D3(BJ)": 1.34, "rev-vdW-DF2": 1.07, "RPBE": -0.08, "ωB97M-V": 1.76}, "agreement": "The 4 methods with dispersion agree on the sign, and span 0.69 eV, or 42% of r²SCAN+rVV10's value. RPBE, without dispersion, has the opposite sign to r²SCAN+rVV10."}], "states": {"about": "All of these are r²SCAN+rVV10's, unless a key names another method. An atom's number is its place in the cell, and a bonded neighbour is any atom within about 1.3 times the sum of the covalent radii. A slab's gap and edges are those of the whole thin slab at its k-points, surface states and underside included, so they aren't the material's own. Where a molecule has no bound empty level, its LUMO is a state of its box. The dipole is the whole cell's, and is positive where its positive end is on top. Numbers differ from state to state. Positions are those of the reacting atom, its ligands and their bonded neighbours, or of the atoms around a vacancy, with the vacuum along +z.", "each": [{"state": "the starting surface", "formula": "Hf₃₂F₁₂₈", "bonded_neighbours_Å": {"Hf30": "F148 1.87, F128 2.01, F134 2.02, F117 2.02, F139 2.04, F109 2.11"}, "bonds_that_tie_it_to_the_surface_Å": {"Hf30": [2.01, 2.02, 2.02, 2.04, 2.11]}, "bader_charges_e": {"Hf30": 2.91}, "gap_eV": {"r²SCAN+rVV10": 6.05, "HSE06-D3(BJ)": 7.61}, "band_edges_from_the_vacuum_eV": {"r²SCAN+rVV10": {"highest_filled": -10.83, "lowest_empty": -4.78}, "HSE06-D3(BJ)": {"highest_filled": -11.99, "lowest_empty": -4.38}}, "dipole_e_Å": 0.0, "positions_Å": "Hf30 4.20 6.51 17.83; F109 5.38 6.00 16.17; F117 4.10 4.52 18.15; F128 5.95 7.34 18.35; F134 3.69 8.34 17.14; F139 2.76 6.08 16.46; F148 3.32 6.80 19.46"}, {"state": "the surface with 1 PEt₃ on its Hf atom", "formula": "Hf₃₂PC₆H₁₅F₁₂₈", "other_starts_relaxed_by_dft_lie_higher_by_eV": [0.11, 0.22], "bonded_neighbours_Å": {"Hf30": "F148 1.90, F117 2.06, F134 2.07, F128 2.08, F139 2.11, F109 2.13, P161 2.73"}, "bonds_that_tie_it_to_the_surface_Å": {"Hf30": [2.06, 2.07, 2.08, 2.11, 2.13]}, "ligands'_bonds_to_metal_atoms_Å": ["PEt₃: P161–Hf30 2.73"], "rise_from_its_starting_place_Å": 0.08, "bader_charges_e": {"Hf30": 2.81, "P161": 1.59, "sum over the ligands": 0.29}, "gap_eV": {"r²SCAN+rVV10": 3.57, "HSE06-D3(BJ)": 4.57}, "band_edges_from_the_vacuum_eV": {"r²SCAN+rVV10": {"highest_filled": -7.06, "lowest_empty": -3.48}, "HSE06-D3(BJ)": {"highest_filled": -7.65, "lowest_empty": -3.07}}, "dipole_e_Å": 1.08, "positions_Å": "Hf30 4.17 6.53 17.91; F109 5.43 5.96 16.29; F117 3.95 4.49 18.07; F128 5.89 7.65 18.24; F134 3.75 8.36 17.04; F139 2.85 6.05 16.33; F148 2.58 6.92 18.87; P161 4.92 5.90 20.45; C162 3.45 5.27 21.34; C163 3.67 4.90 22.81; C164 6.19 4.60 20.60; C165 7.45 4.90 19.78; C166 5.55 7.33 21.39; C167 4.63 8.55 21.32; H168 2.68 6.04 21.24; H169 3.10 4.41 20.77; H170 3.99 5.76 23.40; H171 2.74 4.54 23.24; H172 4.41 4.11 22.92; H173 6.44 4.48 21.65; H174 5.73 3.67 20.27; H175 8.16 4.08 19.87; H176 7.94 5.82 20.11; H177 7.21 5.01 18.72; H178 5.72 7.01 22.43; H179 6.53 7.57 20.97; H180 3.64 8.33 21.71; H181 5.05 9.37 21.91; H182 4.51 8.91 20.30"}, {"state": "PEt₃", "formula": "PC₆H₁₅", "other_starts_relaxed_by_dft_lie_higher_by_eV": [0.1], "bader_charges_e": {"P1": 1.51}}, {"state": "the surface without its Hf atom and 4 F", "formula": "Hf₃₁F₁₂₄", "other_starts_relaxed_by_dft_lie_higher_by_eV": [0.05, 0.13, 0.31], "bonded_neighbours_Å": {"F136": "Hf30 1.91", "F115": "Hf24 1.88", "Hf21": "F126 1.88, F138 1.89, F108 2.01, F109 2.11, F125 2.13, F112 2.14", "Hf24": "F115 1.88, F140 1.89, F141 2.03, F116 2.07, F121 2.11, F130 2.13", "Hf29": "F143 1.86, F129 2.03, F123 2.05, F128 2.06, F127 2.06, F137 2.08", "Hf22": "F52 2.02, F50 2.03, F112 2.04, F53 2.04, F45 2.08, F118 2.08, F111 2.09", "F126": "Hf21 1.88", "Hf25": "F139 1.88, F131 1.91, F122 2.13, F141 2.14, F117 2.15, F114 2.16, F108 2.20"}, "gap_eV": {"r²SCAN+rVV10": 5.8, "HSE06-D3(BJ)": 7.39}, "dipole_e_Å": -0.1, "positions_Å": "Hf21 -1.84 -3.47 17.81; Hf22 -2.16 -6.42 15.01; Hf24 2.93 2.53 17.92; Hf25 -0.41 0.39 17.89; Hf29 2.57 10.26 16.90; F115 2.97 4.06 19.01; F126 -1.27 -4.56 19.22; F136 2.88 6.15 16.21"}, {"state": "HfF₄(PEt₃)", "formula": "HfPC₆H₁₅F₄", "other_starts_relaxed_by_dft_lie_higher_by_eV": [0.09], "bonded_neighbours_Å": {"Hf1": "F5 1.91, F4 1.91, F2 1.91, F3 1.91, P6 2.83"}, "bader_charges_e": {"Hf1": 2.74, "F2": -0.72, "F3": -0.72, "F4": -0.72, "F5": -0.72, "P6": 1.56}, "homo_lumo_gap_eV": {"r²SCAN+rVV10": 5.7, "HSE06-D3(BJ)": 6.52}, "positions_Å": "Hf1 10.99 7.81 8.10; F2 12.47 8.81 8.78; F3 9.78 7.04 9.36; F4 10.30 8.33 6.39; F5 11.92 6.22 7.58; P6 9.63 10.16 8.88; C7 8.08 10.47 7.95; C8 7.35 11.78 8.24; C9 9.13 10.20 10.64; C10 10.28 9.85 11.58; C11 10.63 11.68 8.67; C12 11.03 11.91 7.22; H13 8.34 10.40 6.89; H14 7.43 9.61 8.15; H15 7.97 12.64 8.01; H16 6.45 11.85 7.64; H17 7.06 11.85 9.29; H18 8.71 11.18 10.89; H19 8.32 9.46 10.75; H20 9.95 9.87 12.62; H21 11.11 10.56 11.49; H22 10.67 8.85 11.37; H23 10.09 12.54 9.08; H24 11.53 11.53 9.28; H25 10.16 12.09 6.58; H26 11.68 12.78 7.13; H27 11.57 11.05 6.81"}, {"state": "HfF₄", "formula": "HfF₄", "bonded_neighbours_Å": {"Hf1": "F5 1.89, F2 1.89, F4 1.89, F3 1.89"}, "bader_charges_e": {"Hf1": 2.78, "F5": -0.69}}]}, "run_times": ["r²SCAN+rVV10 relaxation in our DFT code, with the learned potential PET-MAD choosing the steps, 12 runs (155 to 182 atoms): 59 to 411 s each on 16 vCPUs (AMD EPYC, Intel Xeon).", "r²SCAN+rVV10 single point in our DFT code, with a search for lower electronic states, 12 runs (155 to 182 atoms): 144 to 882 s each on 16 vCPUs (AMD EPYC, Intel Xeon).", "search for low forms with the learned potential PET-MAD and D3(BJ), 3 runs (155 to 182 atoms): 2,019 to 5,680 s each on 16 vCPUs (AMD EPYC, Intel Xeon).", "search for low forms with the learned potential PET-MAD and D3(BJ), 3 runs (155 to 160 atoms): 2,916 to 3,122 s each on 32 vCPUs (AMD EPYC).", "rev-vdW-DF2 single point in our DFT code, with a search for lower electronic states, 4 runs (155 to 182 atoms): 68 to 137 s each on 16 vCPUs (AMD EPYC, Intel Xeon).", "RPBE single point in our DFT code, with a search for lower electronic states, 4 runs (155 to 182 atoms): 55 to 223 s each on 16 vCPUs (AMD EPYC).", "HSE06-D3(BJ) single point in our DFT code, with a search for lower electronic states, 2 runs (155 to 160 atoms): 26 to 29 s each on one H200.", "ωB97M-V single point in our DFT code, with a search for lower electronic states, 2 runs (155 to 160 atoms): 72 to 75 s each on one H200.", "HSE06-D3(BJ) single point in our DFT code, with a search for lower electronic states (182 atoms): 2,307 s on 16 vCPUs (Intel Xeon).", "a run of our DFT code that needed more memory (182 atoms): 1,438 s on 16 vCPUs (AMD EPYC).", "ωB97M-V single point in our DFT code, with a search for lower electronic states, 2 runs (155 to 182 atoms): 77 to 89 s each on one H100.", "search for a molecule's low forms with the learned potential OrbMol-v2, 3 runs (5 to 27 atoms): 16 to 102 s each on 8 vCPUs (AMD EPYC, Intel Xeon).", "r²SCAN+rVV10 relaxation of a molecule in our DFT code, with the learned potential OrbMol-v2 choosing the steps, 5 runs (5 to 27 atoms): 21 to 106 s each on 16 vCPUs (AMD EPYC, Intel Xeon).", "r²SCAN+rVV10 single point of a molecule in our DFT code, with a search for lower electronic states, 3 runs (5 to 22 atoms): 57 to 63 s each on 8 vCPUs (AMD EPYC).", "rev-vdW-DF2 single point of a molecule in our DFT code, with a search for lower electronic states, 2 runs (5 to 22 atoms): 22 to 40 s each on 8 vCPUs (AMD EPYC).", "RPBE single point of a molecule in our DFT code, with a search for lower electronic states, 2 runs (5 to 22 atoms): 11 to 18 s each on 8 vCPUs (AMD EPYC).", "HSE06-D3(BJ) single point of a molecule in our DFT code, with a search for lower electronic states, 2 runs (5 to 22 atoms): 11 to 15 s each on one H200.", "ωB97M-V single point of a molecule in our DFT code, with a search for lower electronic states (22 atoms): 21 s on one H200.", "HSE06-D3(BJ) single point in our DFT code, with a search for lower electronic states (155 atoms): 26 s on one H100.", "r²SCAN+rVV10 single point of a molecule in our DFT code, with a search for lower electronic states, 2 runs (27 atoms): 103 to 220 s each on 16 vCPUs (Intel Xeon).", "rev-vdW-DF2 single point of a molecule in our DFT code, with a search for lower electronic states (27 atoms): 36 s on 16 vCPUs (AMD EPYC).", "RPBE single point of a molecule in our DFT code, with a search for lower electronic states (27 atoms): 54 s on 16 vCPUs (Intel Xeon).", "HSE06-D3(BJ) single point of a molecule in our DFT code, with a search for lower electronic states (27 atoms): 261 s on 16 vCPUs (Intel Xeon).", "ωB97M-V single point of a molecule in our DFT code, with a search for lower electronic states (27 atoms): 254 s on 16 vCPUs (AMD EPYC).", "ωB97M-V single point of a molecule in our DFT code, with a search for lower electronic states (5 atoms): 17 s on one H100.", "r²SCAN+rVV10 single point of the bulk crystal in our DFT code, with a search for lower electronic states (30 atoms): 32 s on 16 vCPUs (AMD EPYC).", "rev-vdW-DF2 single point of the bulk crystal in our DFT code, with a search for lower electronic states (30 atoms): 13 s on 16 vCPUs (AMD EPYC).", "RPBE single point of the bulk crystal in our DFT code, with a search for lower electronic states (30 atoms): 12 s on 16 vCPUs (AMD EPYC).", "HSE06-D3(BJ) single point of the bulk crystal in our DFT code, with a search for lower electronic states (30 atoms): 26 s on one H200.", "ωB97M-V single point of the bulk crystal in our DFT code, with a search for lower electronic states (30 atoms): 43 s on one H200."]}